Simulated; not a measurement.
{"formula": "K3YF6", "space_group": "P2_1/c", "property": "the electronic and static permittivities, Born charges and optical vibrations at Γ", "method": {"name": "the dielectric response, starting from the crystal as relaxed in RPBE", "program": "our DFT code", "run_in": "RPBE", "as_run": ["Our DFT code calculated the response to a field and the vibrations at Γ by perturbation theory in RPBE, for the relaxed crystal."], "by_quantity": ["birefringence: RPBE, of the electrons alone, at long wavelengths; in size", "refractive index: RPBE, of the electrons alone, at long wavelengths"], "in_general": "Perturbation theory gives the electronic permittivity and, except in most magnets, the Born charges. Where it can't take the ground state's functional, another stands in. Harmonic vibrations give the ions' part. Against measurements, r²SCAN's electronic permittivity was typically 5% off (HSE06's 2%), at worst 31% high or 66% low, and the top frequency 3%. Across 120 crystals, r²SCAN's static permittivity was typically 4% off below 20, and 21% above. Our DFT code gives the electrons' response and force constants. A repeat uses VASP. Our own scripts take slopes where runs give only forces or Berry phases, impose symmetry and sum rules, find the modes, and apply Gonze and Lee's formulas."}, "notes": ["Our DFT code calculated the response to a field and the vibrations at Γ by perturbation theory in RPBE, for the relaxed crystal."], "caution": "Some of these results are doubtful; see the notes after them.", "values": {"electronic_permittivity": 1.9, "static_permittivity": null, "refractive_index": 1.378, "birefringence": 0.006, "lowest_optical_vibration_at_Γ_in_cm⁻¹": 34, "highest_vibration_at_Γ_without_the_longitudinal_shift_in_cm⁻¹": 425, "highest_vibration_at_Γ_with_the_longitudinal_shift_in_cm⁻¹": 425}, "structure": {"cell": {"a": 6.564, "b": 6.785, "c": 11.461, "beta": 124.5}, "sites": [["K", "2a", 0, 0, 0], ["K", "4e", 0.2301, 0.0456, 0.7435], ["Y", "2d", 0.5, 0, 0.5], ["F", "4e", 0.1783, 0.1748, 0.4533], ["F", "4e", 0.2619, 0.7342, 0.4278], ["F", "4e", 0.3925, 0.0601, 0.2819]], "relaxed_in": "RPBE", "starting_structure": "a calculated one from the Materials Project"}, "notes_on_the_results": {"notes": ["Electronic permittivity ε∞, with the ions held: 1.90 along b, and from 1.89 to 1.91 in the plane of a and c, with a mean of 1.90. Well below the gap and above the vibrations, the mean gives a refractive index of 1.378, and the birefringence is 0.006.", "Born charges in e, as means over directions: K1 +1.19, K2 +1.15, Y +3.30, F1 −1.13 (principal values −1.64, −0.90 and −0.86), F2 −1.13 (principal values −1.67, −0.89 and −0.85), F3 −1.13 (principal values −1.62, −0.94 and −0.83).", "The static permittivity is too unsure to count as a result. It rests on a polar vibration so soft, at 34 cm⁻¹, that a small error in the forces would change it by more than a fifth. As calculated, the static permittivity would be 8.61 along b, and from 8.35 to 21.5 in the plane of a and c, with a mean of 12.8. The polar vibrations' mean frequency, weighted by what each adds and taken over inverse squares, is only roughly 47 cm⁻¹.", "Optical vibrations at Γ, without the longitudinal shift, run from 34 to 425 cm⁻¹, and number 57. The lowest one's kinetic energy is 57% F, 24% K and 19% Y, and the highest one's 100% F. With the field that a long polar wave brings, the polar vibrations reach 422 cm⁻¹ at most, so the highest frequency is still the 425 of one that isn't polar."], "on_the_method": {"caveats": ["The static permittivity is too unsure to count as a result. It rests on a polar vibration so soft, at 34 cm⁻¹, that a small error in the forces would change it by more than a fifth."]}}, "run_times": {"this_calculation": ["Our DFT code, RPBE DFPT Γ-point phonons, permittivity and Born charges with their ground state (20 atoms, 24 k-points, further k-points of its own for the field's response): 24 s on 16 vCPUs (AMD EPYC)."]}}